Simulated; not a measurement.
{"formula": "Y2IrAl8", "space_group": "P4/mmm", "property": "Bader charges", "method": {"name": "r²SCAN, with Bader's analysis of the density", "program": "our DFT code", "known_error": "In our tests on over 100 crystals, our DFT code's and VASP's mean charges of an element differed by 0.01 e in the median, and by about 0.3 e at most, in perchlorates, where our DFT code's match a calculation with all the electrons."}, "notes": ["Sites are numbered by element in the order of the structure's list, and are given only where an element's atoms differ by 0.05 e or more.", "A Bader charge is not an oxidation state: in a salt it's usually smaller, and in an alloy it also counts how the atoms share the space.", "Our own script averages the atoms' charges, and gives any maximum of the density on a bond between two like atoms of a non-metal or metalloid to those atoms.", "Electrons between the atoms, as in an electride, count as an atom's unless the density has a maximum there.", "The values leave out spin–orbit coupling."], "values": {"mean_charges_e": {"Y": 1.3, "Ir": -5.16, "Al": 0.32}, "charges_of_unlike_sites_e": {"Al1": -0.43, "Al2": -0.56, "Al3": 1.13}, "mean_basin_volumes_Å3": {"Y": 15.5, "Ir": 41.4, "Al": 16.3}}, "structure": {"cell": {"a": 4.267, "c": 11.155}, "sites": [["Y", "2g", 0, 0, 0.3091], ["Ir", "1a", 0, 0, 0], ["Al", "2e", 0, 0.5, 0.5], ["Al", "2h", 0.5, 0.5, 0.3058], ["Al", "4i", 0, 0.5, 0.1205]], "relaxed_in": "r²SCAN", "starting_structure": "a calculated one from the Open Quantum Materials Database"}, "ground_state": {"method": "r²SCAN", "program": "our DFT code", "energy_above_hull_meV_per_atom": 25, "magnetic_order": "none"}, "run_times": {"this_property": ["Our DFT code, r²SCAN single point with Bader charges (11 atoms, 432 k-points): 20 s on 4 vCPUs (AMD EPYC)."]}}